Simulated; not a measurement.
{"series": "The coherent twin boundary on (1 1 1) in zinc-blende AlSb, by normal strain", "what_changes": "the normal strain", "about": "These values are gathered from the members' own records, and the series may have further members that aren't given here. A pair of members is compared in the methods that have both. The methods disagree on it if two put it in opposite orders, each by more than any stated margin, and it's otherwise too close to tell if one is within that margin. Signs are counted likewise. A percentage is null where the mean size is within the margin. Agreement between methods doesn't show that they're right.", "quantities": [{"quantity": "the fault's energy, in mJ/m²", "methods_and_checks": [{"for": ["−3% of normal strain", "+3% of normal strain"], "about": "r²SCAN relaxed a member in the DFT code, with plane waves and PAW, and any other functional is a single point on that structure, scaled to its own volume but for HSE06 and TASK. The strain lies along the normal, with the plane's lattice held. Every functional's energy is at r²SCAN's constant normal stress, and counts the work done against that, which is most of the strain's effect, so their agreement on it says little. Against measured intrinsic, I2 and single Shockley faults in 20 semiconductors, the median error was 10% (6 mJ/m²) in r²SCAN, 11% in HSE06, 18% in PBEsol and 29% in LDA. r²SCAN missed by a factor of 1.7 to 4.6 in ZnO, where it was low, and in GaN, InN, BeO, ZnS and ZnSe, where it was high. Other stackings' energies weren't checked. The effect of strain or of carriers hasn't been checked against measurements."}, {"for": ["none"], "about": "r²SCAN relaxed a member in the DFT code, with plane waves and PAW, and any other functional is a single point on that structure, scaled to its own volume but for HSE06 and TASK. Against measured intrinsic, I2 and single Shockley faults in 20 semiconductors, the median error was 10% (6 mJ/m²) in r²SCAN, 11% in HSE06, 18% in PBEsol and 29% in LDA. r²SCAN missed by a factor of 1.7 to 4.6 in ZnO, where it was low, and in GaN, InN, BeO, ZnS and ZnSe, where it was high. Other stackings' energies weren't checked."}], "members": [{"member": "−3% of normal strain", "r2SCAN": 19.7, "HSE06": 17.7, "PBEsol": 14.2, "LDA": 14.7}, {"member": "none", "r2SCAN": 13.2, "HSE06": 12.3, "PBEsol": 9.2, "LDA": 9.6}, {"member": "+3% of normal strain", "r2SCAN": 9.1, "HSE06": 8.9, "PBEsol": 6.4, "LDA": 6.7}], "agreement": {"margin": 2.0, "all methods": {"on_each_member's_sign": {"agree": 3, "disagree": 0}, "on_each_pair's_order": {"agree": 3, "disagree": 0}}, "HSE06 against r2SCAN": {"on_each_member's_sign": {"agree": 3, "disagree": 0}, "on_each_pair's_order": {"agree": 3, "disagree": 0}, "mean_difference": -1.03, "mean_absolute_difference_as_percent_of_the_mean_size": 7.4, "mean_absolute_difference_in_changes_between_members_as_percent_of_their_mean_size": 17.0}, "PBEsol against r2SCAN": {"on_each_member's_sign": {"agree": 3, "disagree": 0}, "on_each_pair's_order": {"agree": 3, "disagree": 0}, "mean_difference": -4.07, "mean_absolute_difference_as_percent_of_the_mean_size": 29.0, "mean_absolute_difference_in_changes_between_members_as_percent_of_their_mean_size": 26.4}, "LDA against r2SCAN": {"on_each_member's_sign": {"agree": 3, "disagree": 0}, "on_each_pair's_order": {"agree": 3, "disagree": 0}, "mean_difference": -3.67, "mean_absolute_difference_as_percent_of_the_mean_size": 26.2, "mean_absolute_difference_in_changes_between_members_as_percent_of_their_mean_size": 24.5}}}, {"quantity": "the narrowing of the gap in the repeated cell, in eV", "methods_and_checks": [{"for": ["−3% of normal strain", "+3% of normal strain"], "about": "Repeating the fault confines an edge that it doesn't bind, which lessens a narrowing or makes it negative. A lone fault has no such part. r²SCAN relaxed a member in the DFT code, with plane waves and PAW, and any other functional is a single point on that structure, scaled to its own volume but for HSE06 and TASK. Against 12 measured falls of an exciton's energy at stacking faults, HSE06's narrowing had a median error of 23% (0.03 eV). It was within 15% for six of seven faults in 4H-SiC and 78% too large for the (4,1) fault, and 31 to 52% too small in GaN, ZnO and GaAs. Other boundaries' levels weren't checked. Cells half as long again moved five narrowings by 0.02 eV (14%) on average, and more than doubled 3C-SiC's, which is polar. The effect of strain or of carriers hasn't been checked against measurements."}, {"for": ["none"], "about": "Repeating the fault confines an edge that it doesn't bind, which lessens a narrowing or makes it negative. A lone fault has no such part. r²SCAN relaxed a member in the DFT code, with plane waves and PAW, and any other functional is a single point on that structure, scaled to its own volume but for HSE06 and TASK. Against 12 measured falls of an exciton's energy at stacking faults, HSE06's narrowing had a median error of 23% (0.03 eV). It was within 15% for six of seven faults in 4H-SiC and 78% too large for the (4,1) fault, and 31 to 52% too small in GaN, ZnO and GaAs. Other boundaries' levels weren't checked. Cells half as long again moved five narrowings by 0.02 eV (14%) on average, and more than doubled 3C-SiC's, which is polar."}], "members": [{"member": "−3% of normal strain", "HSE06": 0.001, "r2SCAN": 0.002, "TASK": -0.018}, {"member": "none", "HSE06": 0.006, "r2SCAN": 0.009, "TASK": -0.012}, {"member": "+3% of normal strain", "HSE06": 0.007, "r2SCAN": 0.017, "TASK": -0.016}], "agreement": {"margin": 0.01, "all methods": {"on_each_member's_sign": {"agree": 0, "disagree": 1, "too_close_to_tell": 2}, "on_each_pair's_order": {"agree": 0, "disagree": 0, "too_close_to_tell": 3}}, "r2SCAN against HSE06": {"on_each_member's_sign": {"agree": 0, "disagree": 0, "too_close_to_tell": 3}, "on_each_pair's_order": {"agree": 0, "disagree": 0, "too_close_to_tell": 3}, "mean_difference": 0.00467, "mean_absolute_difference_as_percent_of_the_mean_size": null, "mean_absolute_difference_in_changes_between_members_as_percent_of_their_mean_size": null}, "TASK against HSE06": {"on_each_member's_sign": {"agree": 0, "disagree": 0, "too_close_to_tell": 3}, "on_each_pair's_order": {"agree": 0, "disagree": 0, "too_close_to_tell": 3}, "mean_difference": -0.02, "mean_absolute_difference_as_percent_of_the_mean_size": null, "mean_absolute_difference_in_changes_between_members_as_percent_of_their_mean_size": null}}}]}